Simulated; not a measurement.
{"formula": "K2S", "space_group": "Fm-3m", "property": "relaxed structure and ground state", "method": {"name": "rev-vdW-DF2", "program": "VASP 6.6.1", "in_general": "The crystal is relaxed with density functional theory in VASP, a plane-wave PAW code, using rev-vdW-DF2, a nonlocal van der Waals functional, with spin. DFT starts from a learned potential's guess (PET-MAD or PET-OMat) where that lies near the starting structure, and from the starting structure too where the guess goes far. A few collinear magnetic orders are tried wherever a moment survives, and the relaxation keeps the starting symmetry unless such an order lowers it. All this is at 0 K, for perfectly ordered crystals, without zero-point energy, spin–orbit coupling or a Hubbard U. VASP gives the energies, forces and stresses, and our own optimiser moves the atoms and the cell, with the stress corrected for the finite cutoff."}, "structure": {"cell": {"a": 7.37}, "sites": [["K", "8c", 0.25, 0.25, 0.25], ["S", "4a", 0, 0, 0]], "relaxed_in": "rev-vdW-DF2", "starting_structure": "a measured one from the Crystallography Open Database", "before_relaxation": {"space_group": "Fm-3m", "cell": {"a": 7.391}, "sites": [["K", "8c", 0.25, 0.25, 0.25], ["S", "4a", 0, 0, 0]]}}, "values": {"volume_Å3_per_atom": 33.36, "density_g_per_cm3": 1.83, "formation_energy_eV_per_atom": -1.152, "band_gap_eV": 2.22, "least_direct_gap_eV": 2.44, "magnetic_order": "none"}, "measured": ["Measured at an unlisted temperature: a = 7.391 Å (Zintl et al., Zeitschrift für Elektrochemie und angewandte physikalische Chemie 40, 588, 1934; COD 1011375). Cells that old were often given in kX units, and so may be 0.2% too short. The relaxed volume is 0.8% smaller."], "notes_on_the_results": {"notes": ["Relaxed K₂S: space group Fm-3m, 3 atoms in the primitive cell, 33.36 Å³ per atom, 1.83 g/cm³", "Neighbours: K has 4 S at 3.19 Å [KS₄ tetrahedron]. S has 8 K at 3.19 Å [SK₈ cube]. The shortest K–K distance is 3.69 Å.", "Formation energy: −1.152 eV per atom, from bcc K (space group Im-3m) and orthorhombic S₈ (space group Fddd).", "Magnetism: no moments survive from a start with parallel spins.", "Band gap (rev-vdW-DF2): 2.22 eV, indirect, from X to Γ. The least direct gap is 2.44 eV, at Γ."]}, "run_times": {"this_calculation": ["VASP, rev-vdW-DF2 single point, 2 runs (3 atoms): 18 s (4×4×4 k-mesh, spin-polarised, light settings) and 22 s (6×6×6 k-mesh) on 16 vCPUs (AMD EPYC).", "The learned potential PET-OMat, finite-difference Hessian to precondition DFT's relaxation (3 atoms): 17 s on 4 vCPUs (Intel Xeon).", "VASP, rev-vdW-DF2 relaxation (3 atoms, 4×4×4 k-mesh, 3 steps): 48 s on 16 vCPUs (Intel Xeon).", "VASP, rev-vdW-DF2 single point with band energies (3 atoms, 5×5×5 k-mesh, bands at 34 k-points): 37 s on 16 vCPUs (AMD EPYC).", "Together these used 34 vCPU-minutes."]}}